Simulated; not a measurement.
{"material": "amorphous SiO₂/largely crystalline HfO₂ with an oxide layer of 75% Ba and 25% Pb", "family": "dipole layers between amorphous silica and largely crystalline hafnia", "design": {"dopant": "Pb", "codopant": "Ba", "share": 75}, "added_cations_1e14_per_cm2": {"Ba": 5.44, "Pb": 1.81}, "method": "Learned potentials made this structure. NEP89 quenched the two films, and PET-MAD relaxed them, and then, with every mass set to 25 u, melted the middle of the stack at 5000 K, held it at 3200 K for 4.5 ps, cooled it to 1400 K in 9 ps and then to 100 K, and relaxed it. r²SCAN at 500 eV (PAW, Γ point, dipole correction) then relaxed it for up to 12 steps, towards 0.12 eV/Å. Atoms tagged 0 stayed where the potentials put them, and those tagged 2 moved as one body. The undoped stacks' and crystalline oxides' values were calculated beforehand in the DFT code, with the same PAW files. A threshold shift is the vacuum step of a blank, which is the same stack with a layer of HfO₂, less this stack's.", "check_against_measurements": "This method missed its check: for six elements, differences between mean shifts were 0.32 V off, where 0.25 was allowed and predicting no change gives 0.44. That supports a large change's direction, and not its size. The other quantities are unchecked. No measured shift was compared for Ba. No measured shift was compared for Pb.", "limits": "There is no silicon channel, gate metal or fixed charge, and the layer was put at the interface by hand. The potentials have no explicit long-range electrostatics. PET-MAD's energies favour large dipoles more than r²SCAN's do, so it probably exaggerates differences between layers. The slab's free faces can set its gap. The melt's height is fixed by an assumed volume for each oxide, which the added thickness mostly repeats.", "note": "This is one small glass. Its step scatters from glass to glass by 0.6 to 1.2 V, depending on the layer, so only the mean of many is a prediction. A state's shares are as the DFT code divides it among the atoms, and another division would give other shares.", "zero_of_the_shifts": "The blank only adds HfO₂ to HfO₂, which should shift nothing, yet its vacuum step lies 0.26 ± 0.05 V from that of the stack with no layer, for an unknown cause. So the zero of these shifts is unsure by about that much, and those from the blank were mostly more negative than the measured ones.", "threshold_shift_of_all_cells_V": {"mean": -1.368, "standard_error": 0.085, "cells": 128, "mean_from_the_stack_with_no_layer": -1.103}, "r2SCAN": {"vacuum_step_hafnia_less_silica_eV": 0.758, "slab_gap_eV": 2.654, "highest_filled_state_shares": {"Si": 0.0, "O": 0.94, "Hf": 0.05, "Ba": 0.0, "Pb": 0.0}, "lowest_empty_state_shares": {"Si": 0.06, "O": 0.47, "Hf": 0.0, "Ba": 0.05, "Pb": 0.41}, "threshold_shift_V": -2.733, "largest_force_left_eV_per_angstrom": 0.096, "dopants": {"Ba": {"effective_coordination_number": 5.82, "oxygen_bond_angstrom": 2.706, "share_of_its_oxygens_on_Si": 0.61, "share_of_its_oxygens_on_Hf": 0.42}, "Pb": {"effective_coordination_number": 2.87, "oxygen_bond_angstrom": 2.284, "share_of_its_oxygens_on_Si": 0.57, "share_of_its_oxygens_on_Hf": 0.43}}, "Si_O_Si_bridges": 44, "oxygens_on_one_Si": 9, "O_O_bonds": 0}, "structure_from_the_learned_potentials": {"cell_angstrom": [10.5, 10.5, 30.0], "elements": "Si Si O O O Si O Si Si O O Si O O Si O O O O O O Si O O Si Si Si Si O O O Si O O O O Si O Si O O O O O Si O O O Si O O Si O Si O O Si O O O Si O Si O O O O O Si O Si O O O O Hf O Hf O Hf O O Hf O Hf Hf O O Hf O O O Hf O Hf O Hf O O O Hf O Hf O Hf Hf O Hf O O O O O O O O O O O O Hf O O O O Hf Hf O O Hf O O O Hf Hf Hf O Hf O O Hf O O O Ba O O O Pb Ba O Pb O O Ba Ba O Ba Ba O", "tags": "0110110001000111101101101011110110011101111111001001001110100000110001002121111122221222211212122111112211122121112121212212121212222122211122111111111111111111", "positions_angstrom": [[5.265, 9.789, 6.403], [7.508, 5.806, 9.483], [1.458, 7.264, 13.298], [4.364, 3.748, 6.808], [8.612, 5.288, 10.556], [1.448, 5.798, 12.635], [2.082, 4.79, 7.459], [4.171, 7.804, 8.417], [0.012, 1.104, 7.13], [4.365, 0.13, 12.188], [4.382, 6.175, 8.136], [0.307, 8.926, 6.139], [2.952, 1.602, 7.613], [10.357, 1.979, 13.753], [9.133, 9.012, 11.395], [8.607, 3.975, 13.586], [6.866, 5.998, 13.036], [5.263, 8.869, 7.781], [10.126, 3.411, 11.498], [8.516, 10.49, 11.155], [6.665, 4.502, 8.929], [4.549, 9.37, 13.301], [1.742, 2.915, 9.355], [0.81, 10.486, 6.242], [0.116, 0.81, 14.971], [8.231, 9.89, 6.376], [1.345, 9.032, 13.165], [6.659, 7.236, 12.041], [2.892, 5.117, 12.368], [1.741, 10.431, 12.26], [0.596, 0.721, 8.628], [7.825, 5.317, 14.248], [0.65, 4.666, 13.561], [3.448, 6.298, 5.767], [4.139, 8.991, 5.477], [7.91, 8.266, 12.211], [2.934, 0.813, 11.715], [6.862, 2.481, 10.837], [2.056, 1.378, 8.946], [3.044, 8.998, 13.783], [9.276, 8.266, 9.945], [0.592, 9.785, 14.464], [6.609, 6.813, 10.439], [5.502, 1.608, 20.524], [10.133, 4.781, 10.528], [2.899, 2.396, 12.026], [1.498, 8.148, 5.348], [10.365, 4.466, 8.935], [10.106, 3.471, 13.195], [6.758, 9.815, 5.717], [2.825, 8.132, 7.558], [5.886, 3.391, 9.929], [8.307, 6.558, 8.228], [2.994, 7.885, 5.95], [4.17, 8.243, 9.913], [2.936, 0.65, 10.066], [3.826, 3.77, 12.261], [8.932, 0.849, 6.767], [10.47, 8.827, 12.196], [9.318, 9.075, 5.449], [3.603, 5.219, 7.028], [0.397, 2.699, 7.02], [4.455, 2.186, 7.415], [5.073, 0.924, 6.578], [4.695, 3.978, 10.847], [0.664, 5.814, 11.178], [5.297, 2.321, 8.814], [10.45, 8.149, 7.557], [1.056, 3.74, 8.128], [5.375, 8.162, 12.493], [9.045, 8.014, 8.386], [8.076, 9.159, 7.808], [2.119, 5.606, 24.593], [1.684, 10.44, 18.79], [9.114, 5.606, 24.589], [9.106, 8.748, 19.025], [0.179, 7.738, 19.798], [3.865, 5.216, 20.405], [5.424, 9.945, 14.502], [7.213, 0.423, 20.584], [9.108, 2.796, 24.649], [2.113, 0.355, 24.599], [0.366, 1.647, 24.227], [0.37, 0.394, 22.643], [9.106, 3.653, 19.188], [9.121, 9.485, 23.129], [9.119, 0.357, 24.6], [0.365, 3.12, 22.84], [3.867, 6.896, 24.225], [6.51, 1.94, 17.058], [5.28, 6.661, 19.995], [5.616, 8.046, 24.652], [7.099, 5.708, 20.511], [5.612, 0.355, 24.585], [2.082, 8.465, 19.112], [7.374, 0.388, 22.643], [2.117, 4.233, 23.122], [9.087, 4.935, 20.912], [2.245, 1.68, 20.63], [4.09, 1.447, 18.451], [8.404, 1.198, 17.459], [5.723, 9.58, 20.943], [9.112, 4.231, 23.123], [7.352, 5.642, 22.643], [0.619, 5.825, 20.5], [3.728, 0.456, 20.299], [9.078, 9.904, 20.97], [5.61, 4.236, 23.126], [2.119, 2.798, 24.65], [0.174, 4.965, 18.771], [2.117, 8.048, 24.651], [9.704, 0.153, 18.611], [2.128, 9.564, 21.048], [5.62, 4.349, 21.055], [7.371, 8.366, 22.84], [9.414, 2.848, 17.387], [5.612, 5.604, 24.604], [10.232, 2.363, 20.153], [3.854, 0.386, 22.638], [7.706, 2.004, 19.37], [5.617, 9.477, 23.122], [5.609, 2.796, 24.65], [2.495, 6.675, 20.019], [3.868, 8.362, 22.832], [7.228, 9.902, 18.703], [3.862, 1.646, 24.219], [5.661, 2.679, 18.776], [3.864, 3.11, 22.824], [7.216, 4.507, 18.931], [7.366, 6.895, 24.227], [0.37, 8.366, 22.83], [0.371, 5.643, 22.638], [7.359, 3.116, 22.83], [0.551, 0.582, 20.431], [0.369, 6.9, 24.221], [2.118, 9.484, 23.124], [3.871, 5.639, 22.641], [5.816, 8.351, 19.001], [9.074, 0.59, 15.592], [2.034, 7.844, 17.248], [7.362, 1.649, 24.221], [9.122, 8.046, 24.652], [4.218, 4.225, 18.654], [3.996, 9.21, 19.005], [4.793, 5.67, 16.306], [4.679, 3.582, 13.571], [2.054, 4.433, 20.996], [9.328, 8.037, 17.225], [0.211, 6.504, 16.481], [3.235, 10.091, 16.386], [6.812, 4.701, 15.313], [8.826, 1.834, 10.067], [7.677, 7.484, 19.744], [1.254, 1.335, 15.948], [7.685, 8.613, 15.325], [6.527, 2.195, 14.323], [8.84, 6.427, 14.763], [1.772, 2.7, 18.116], [5.852, 10.024, 10.12], [5.769, 7.808, 17.134]]}, "structure_after_r2SCAN": {"cell_angstrom": [10.5, 10.5, 30.0], "elements": "Si Si O O O Si O Si Si O O Si O O Si O O O O O O Si O O Si Si Si Si O O O Si O O O O Si O Si O O O O O Si O O O Si O O Si O Si O O Si O O O Si O Si O O O O O Si O Si O O O O Hf O Hf O Hf O O Hf O Hf Hf O O Hf O O O Hf O Hf O Hf O O O Hf O Hf O Hf Hf O Hf O O O O O O O O O O O O Hf O O O O Hf Hf O O Hf O O O Hf Hf Hf O Hf O O Hf O O O Ba O O O Pb Ba O Pb O O Ba Ba O Ba Ba O", "tags": "0110110001000111101101101011110110011101111111001001001110100000110001002121111122221222211212122111112211122121112121212212121212222122211122111111111111111111", "positions_angstrom": [[5.265, 9.789, 6.403], [7.524, 5.793, 9.475], [1.518, 7.204, 13.292], [4.364, 3.748, 6.808], [8.621, 5.267, 10.55], [1.498, 5.754, 12.605], [2.082, 4.79, 7.459], [4.171, 7.804, 8.417], [0.012, 1.104, 7.13], [4.447, 0.112, 12.111], [4.382, 6.175, 8.136], [0.307, 8.926, 6.139], [2.952, 1.602, 7.613], [10.46, 1.903, 13.63], [9.225, 8.971, 11.408], [8.671, 3.89, 13.528], [6.912, 5.915, 12.956], [5.263, 8.869, 7.781], [10.171, 3.387, 11.453], [8.59, 10.456, 11.246], [6.665, 4.502, 8.929], [4.65, 9.352, 13.222], [1.75, 2.916, 9.348], [0.81, 10.486, 6.242], [0.25, 0.742, 14.851], [8.231, 9.89, 6.376], [1.458, 8.971, 13.107], [6.75, 7.193, 12.017], [2.941, 5.095, 12.296], [1.828, 10.415, 12.238], [0.596, 0.721, 8.628], [7.897, 5.25, 14.179], [0.732, 4.592, 13.514], [3.448, 6.298, 5.767], [4.139, 8.991, 5.477], [8.04, 8.17, 12.213], [3.006, 0.796, 11.677], [6.917, 2.425, 10.782], [2.056, 1.378, 8.946], [3.157, 8.917, 13.657], [9.287, 8.284, 9.926], [0.694, 9.695, 14.388], [6.656, 6.837, 10.4], [5.738, 1.462, 20.333], [10.146, 4.771, 10.526], [2.965, 2.375, 11.983], [1.498, 8.148, 5.348], [10.365, 4.466, 8.935], [10.178, 3.408, 13.155], [6.758, 9.815, 5.717], [2.825, 8.132, 7.558], [5.929, 3.365, 9.925], [8.307, 6.558, 8.228], [2.994, 7.885, 5.95], [4.17, 8.233, 9.912], [2.958, 0.638, 10.03], [3.875, 3.748, 12.266], [8.932, 0.849, 6.767], [10.622, 8.757, 12.08], [9.318, 9.075, 5.449], [3.603, 5.219, 7.028], [0.397, 2.699, 7.02], [4.455, 2.186, 7.415], [5.073, 0.924, 6.578], [4.778, 3.96, 10.875], [0.679, 5.8, 11.168], [5.297, 2.321, 8.814], [10.45, 8.149, 7.557], [1.056, 3.74, 8.128], [5.493, 8.164, 12.419], [9.045, 8.014, 8.386], [8.076, 9.159, 7.808], [2.361, 5.448, 24.353], [1.883, 10.289, 18.552], [9.357, 5.448, 24.35], [9.345, 8.617, 18.815], [0.414, 7.613, 19.58], [4.103, 5.107, 20.206], [5.516, 9.939, 14.414], [7.446, 0.293, 20.364], [9.35, 2.639, 24.409], [2.356, 0.198, 24.359], [0.608, 1.49, 23.987], [0.612, 0.236, 22.403], [9.346, 3.552, 18.948], [9.363, 9.327, 22.89], [9.362, 0.2, 24.361], [0.607, 2.963, 22.601], [4.109, 6.738, 23.985], [6.706, 1.842, 16.911], [5.514, 6.544, 19.784], [5.858, 7.888, 24.412], [7.338, 5.585, 20.276], [5.854, 0.198, 24.346], [2.321, 8.326, 18.909], [7.616, 0.231, 22.403], [2.36, 4.076, 22.882], [9.331, 4.801, 20.676], [2.474, 1.526, 20.422], [4.312, 1.355, 18.274], [8.594, 1.083, 17.305], [5.973, 9.433, 20.712], [9.354, 4.074, 22.883], [7.595, 5.484, 22.403], [0.859, 5.702, 20.284], [3.969, 0.324, 20.096], [9.312, 9.755, 20.739], [5.852, 4.078, 22.886], [2.361, 2.64, 24.41], [0.405, 4.882, 18.529], [2.359, 7.89, 24.411], [9.919, 0.03, 18.404], [2.372, 9.415, 20.809], [5.864, 4.192, 20.792], [7.613, 8.209, 22.6], [9.604, 2.731, 17.159], [5.854, 5.446, 24.364], [10.502, 2.245, 19.869], [4.097, 0.229, 22.398], [7.938, 1.916, 19.205], [5.859, 9.32, 22.882], [5.851, 2.638, 24.41], [2.732, 6.554, 19.816], [4.11, 8.205, 22.592], [7.462, 9.789, 18.468], [4.104, 1.489, 23.979], [5.885, 2.6, 18.631], [4.106, 2.952, 22.584], [7.46, 4.406, 18.696], [7.608, 6.738, 23.987], [0.612, 8.209, 22.59], [0.613, 5.486, 22.398], [7.601, 2.958, 22.591], [0.77, 0.453, 20.204], [0.612, 6.742, 23.981], [2.36, 9.326, 22.884], [4.113, 5.482, 22.401], [6.047, 8.233, 18.796], [9.209, 0.497, 15.427], [2.303, 7.669, 17.039], [7.604, 1.492, 23.981], [9.364, 7.888, 24.413], [4.433, 4.131, 18.435], [4.225, 9.089, 18.79], [4.791, 5.641, 16.162], [4.665, 3.555, 13.61], [2.289, 4.296, 20.74], [9.599, 7.945, 17.002], [0.449, 6.398, 16.293], [3.401, 10.058, 16.282], [6.88, 4.655, 15.241], [8.905, 1.774, 10.114], [7.911, 7.35, 19.487], [1.428, 1.287, 15.761], [7.83, 8.544, 15.241], [6.595, 2.156, 14.326], [8.945, 6.355, 14.604], [2.026, 2.646, 17.972], [5.951, 9.961, 10.118], [5.96, 7.705, 16.926]]}, "run_times": ["melt and quench of 2 cells with the learned potential PET-MAD, 64 runs (160 atoms): 2,989 to 5,808 s each on 4 vCPUs (AMD EPYC, Intel Xeon).", "r²SCAN relaxation, 128 runs (160 atoms): 133 to 1,210 s each on 16 vCPUs (AMD EPYC, Intel Xeon).", "HSE06 single point, 4 runs (160 atoms): 426 to 1,100 s each on 16 vCPUs (AMD EPYC, Intel Xeon)."]}